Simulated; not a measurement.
{"formula": "Ca2Ta2O7", "space_group": "C2/m", "property": "electronic permittivity and Born charges", "method": {"name": "HSE06 perturbation theory, with the ions held, on the structure from r²SCAN", "program": "dft", "known_error": "In our tests of HSE06 on 19 crystals without moments, the electronic permittivity was typically 2% from the measured one, and at worst 35% too low."}, "notes": ["The indices and the reflectance, at normal incidence, hold well below the gap and above the vibrations, and the polarisability is by Clausius and Mossotti's relation. A single permittivity is a mean over directions, and the single index and the reflectance follow from the mean electronic permittivity. The principal indices are listed lowest first, and the birefringence is their spread.", "Tensors have x along a and y in the plane of a and b, and a Born tensor is that of the atom at its site's listed position, with a row for each direction of the field. An element's sites are numbered in the structure's order.", "The structure's stability wasn't tested in HSE06.", "The values leave out spin–orbit coupling.", "The remaining notes are on the crystal's structure and ground state.", "In a wide-gap oxide of Ti, V, Nb, Ta, Mo or W, the gap in r²SCAN is typically 0 to 15% below the measured edge of absorption, by our tests."], "caution": "The crystal's structure or ground state is in some doubt; see the notes after the results.", "values": {"electronic_permittivity": 3.05, "refractive_index": 1.75, "principal_refractive_indices": [1.716, 1.725, 1.792], "birefringence": 0.076, "reflectance_below_the_gap": 0.074, "electronic_polarisability_Å3_per_formula_unit": 17.1, "electronic_permittivity_tensor": [[3.21, 0, -0.03], [0, 2.98, 0], [-0.03, 0, 2.95]], "born_charges_e": [{"site": "Ca", "mean": 2.54, "tensor": [[2.34, 0, -0.03], [0, 2.61, 0], [-0.1, 0, 2.68]]}, {"site": "Ta", "mean": 4.85, "tensor": [[6.22, 0, -0.3], [0, 4.19, 0], [-0.14, 0, 4.13]]}, {"site": "O1", "mean": -2.56, "tensor": [[-5.61, 0, 1.53], [0, -0.79, 0], [1.47, 0, -1.29]]}, {"site": "O2", "mean": -2.13, "tensor": [[-2.63, 0, -0.69], [0, -1.12, 0], [-0.57, 0, -2.65]]}, {"site": "O3", "mean": -1.99, "tensor": [[-1.56, 0.13, 0.13], [0.14, -2.64, 1.23], [0.04, 1.24, -1.76]]}]}, "structure": {"cell": {"a": 6.709, "b": 9.698, "c": 5.514, "beta": 100.68}, "sites": [["Ca", "4g", 0, 0.3122, 0], ["Ta", "4i", 0.255, 0, 0.3906], ["O", "2c", 0, 0, 0.5], ["O", "4i", 0.4345, 0, 0.707], ["O", "8j", 0.2265, 0.1588, 0.2055]], "relaxed_in": "r²SCAN", "starting_structure": "a calculated one from the Alexandria database"}, "ground_state": {"method": "r²SCAN", "program": "dft", "energy_above_hull_meV_per_atom": 58, "magnetic_order": "none"}, "notes_on_the_results": {"notes": ["The remaining notes are on the crystal's structure and ground state.", "The crystal lies 58 meV per atom above another structure of this formula, one built by analogy with a form of Ca₂Nb₂O₇, in space group P2_1.", "Another structure of this formula, a measured one (COD 1001177) in space group Fd-3m, lies 42 meV per atom below the crystal."]}, "run_times": {"this_property": ["HSE06 single point (11 atoms, 16 k-points): 11 s on 16 vCPUs (AMD EPYC).", "HSE06 DFPT permittivity and Born charges with their ground state (11 atoms, 16 k-points): 2.7 min on 16 vCPUs (AMD EPYC).", "Together these used 46 vCPU-minutes."]}}